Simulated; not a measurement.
{"formula": "Rh2FeGa", "space_group": "Fm-3m", "property": "Bader charges", "method": {"name": "r²SCAN, with Bader's analysis of the density", "program": "our DFT code", "known_error": "In our tests on over 100 crystals, our DFT code's and VASP's mean charges of an element differed by 0.01 e in the median, and by about 0.3 e at most, in perchlorates, where our DFT code's match a calculation with all the electrons."}, "notes": ["A Bader charge is not an oxidation state: in a salt it's usually smaller, and in an alloy it also counts how the atoms share the space.", "Our own script averages the atoms' charges, and gives any maximum of the density on a bond between two like atoms of a non-metal or metalloid to those atoms.", "Electrons between the atoms, as in an electride, count as an atom's unless the density has a maximum there.", "The remaining notes are on the crystal's structure and ground state.", "r²SCAN can give a metal moments that are too large, or that the real one lacks, and can choose the wrong order."], "values": {"mean_charges_e": {"Rh": -0.66, "Fe": 0.75, "Ga": 0.56}, "mean_basin_volumes_Å3": {"Rh": 16.3, "Fe": 10.0, "Ga": 11.1}}, "structure": {"cell": {"a": 5.987}, "sites": [["Rh", "8c", 0.25, 0.25, 0.25], ["Fe", "4a", 0, 0, 0], ["Ga", "4b", 0.5, 0.5, 0.5]], "relaxed_in": "r²SCAN", "starting_structure": "a calculated one from the Open Quantum Materials Database"}, "ground_state": {"method": "r²SCAN", "program": "our DFT code", "energy_above_hull_meV_per_atom": 0, "magnetic_order": "ferromagnetic"}, "run_times": {"this_property": ["Our DFT code, r²SCAN single point with Bader charges (4 atoms, 16×16×16 k-mesh, spin-polarised): 34 s on 4 vCPUs (AMD EPYC)."]}}